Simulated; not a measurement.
{"material": "amorphous Be₀.₈Al₀.₂O₁.₁ on InGaAs₂", "family": "amorphous insulators on silicon, germanium and other cubic channels", "design": {"channel": "InGaAs2", "host": "Be", "guest": "Al", "share": 0.2, "nitrogen": 0}, "what": "one periodic stack of amorphous Be₀.₈Al₀.₂O₁.₁ and InGaAs₂(001), with two interfaces", "formula": "Al18Be72Ga24In24As40O111", "method": "A stack is periodic, with two abrupt interfaces on InGaAs₂(001), and has no native oxide, interlayer, hydrogen or fixed charge. Both of the channel's faces end in Ga and In. The insulator has just enough extra anions to take the electrons of the faces' cut bonds. The channel is an unstrained, ordered cell of eight atoms, and not a random alloy. The insulator was melted and quenched between the faces by the learned potential PET-MAD, with every mass set to 25 u, under restraints that keep the channel whole, its back bonds free of anions, the anions apart and the film unpolarised. Then r²SCAN relaxed it for up to about eight steps at one k-point, with the channel's inner planes held, and lined up the two sides by the potentials at their atoms. The insulator's edges are medians over 6 cells of the glass alone, which PET-MAD quenched and r²SCAN relaxed. They are from PBE0 with 1/ε∞ of exact exchange, in one snapshot of PET-MAD's zero-point and 300 K vibrations. The channel's edges are HSE06's at r²SCAN's lattice, with the valence edge raised as spin–orbit coupling raises r²SCAN's. The code is our DFT code, but for the channel's lattice and spin–orbit shift and the glass's ε∞, which are VASP's.", "check_against_measurements": {"summary": "This method failed its check, against internal photoemission from one group on 12 channels and photoemission from seven groups on silicon. Between channels, a change in the insulator's conduction edge over the channel's valence edge was 0.68 eV off (root mean square), where 0.5 was allowed and predicting no change gives 0.70. A change of insulator was 0.69 eV off for electrons, against 0.64, and 0.87 for holes, against 0.92. Without silica, both were about twice as far off as predicting no change. Against internal photoemission, the conduction edges of insulators other than silica lay 0.5 eV too low on silicon, on average, and 0.5 eV too high on germanium. Barriers for holes were 0.7 eV too high on average, and Al₂O₃'s and HfO₂'s on silicon 0.9 to 2.3 eV too high. Nine of the alloy channels weren't compared, SiGe among them. The channel's gap, which the barrier for electrons subtracts, is unchecked, as are the density, the permittivity and the bonds.", "properties": {}}, "caveats": ["The potential feels no long-range field, and it sets where the ions near the interface end up, and so the interface's dipole. Melting eight pairs again in r²SCAN moved their mean barriers by up to 0.7 eV, and the standard errors leave that out.", "A stack has a gap if r²SCAN gives it over 0.3 eV at its one k-point. The others are averaged in, and the mean is unsound if they are the majority.", "By our own rule, a cell is partly crystallised if its cations' strongest Bragg peak is over half a perfect crystal's. Glassy ones have 0.15 to 0.4 of it, and some lie between.", "The hybrid's gaps of these glasses can miss those of real films by about 2 eV either way. Silica's is 9.9 eV against a measured 8.9 (Afanas'ev and Stesmans, 2000)."], "this_stack": {"electron_barrier_ev": 3.938, "hole_barrier_ev": 3.542, "r2scan_gap_at_one_k_point_ev": 1.482}, "mean_of_all_stacks": {"electron_barrier_ev": 3.796, "hole_barrier_ev": 3.685, "percent_with_a_gap": 100.0}, "partly_crystallised": false, "strongest_bragg_peak_of_the_cations": 0.151, "mean_atom_of_the_channel_faces": {"bonds_to_insulator_anions": 2.125, "bonds_to_insulator_cations": 0.312, "bonds_along_the_face": 0.0, "share_with_under_four_bonds": 0.062}, "largest_force_left_ev_angstrom": 0.139, "quench_ps": 14.7, "structure_from_learned_potential": {"lattice_angstrom": [[11.782, 0.0, 0.0], [0.0, 11.782, 0.0], [0.0, 0.0, 31.302]], "sites_fractional": [["Ga", 0.019, 0.0435, 0.4798], ["In", 0.2463, 0.2427, 0.4778], ["Ga", 0.0186, 0.5051, 0.4551], ["In", 0.2417, 0.7568, 0.4715], ["Ga", 0.4931, 0.9979, 0.4617], ["In", 0.7997, 0.2944, 0.4745], ["Ga", 0.5255, 0.5318, 0.4533], ["In", 0.7429, 0.7304, 0.4712], ["As", 0.1382, 0.3684, 0.4202], ["As", 0.3811, 0.1345, 0.4228], ["As", 0.1092, 0.8894, 0.4285], ["As", 0.3793, 0.6387, 0.42], ["As", 0.6254, 0.3696, 0.4262], ["As", 0.8961, 0.1399, 0.4261], ["As", 0.6288, 0.8769, 0.4235], ["As", 0.881, 0.6255, 0.4178], ["Ga", 0.0087, 0.2538, 0.3756], ["In", 0.2489, 0.0006, 0.3778], ["Ga", 0.0015, 0.7586, 0.3773], ["In", 0.2566, 0.5041, 0.3737], ["Ga", 0.4997, 0.2503, 0.3761], ["In", 0.7614, 0.0084, 0.3776], ["Ga", 0.5066, 0.7573, 0.3753], ["In", 0.7481, 0.4981, 0.3737], ["As", 0.1151, 0.125, 0.3293], ["As", 0.385, 0.375, 0.3293], ["As", 0.1151, 0.625, 0.3293], ["As", 0.385, 0.875, 0.3293], ["As", 0.6151, 0.125, 0.3293], ["As", 0.885, 0.375, 0.3293], ["As", 0.6151, 0.625, 0.3293], ["As", 0.885, 0.875, 0.3293], ["Ga", 0.0, 0.0, 0.2823], ["In", 0.25, 0.25, 0.2823], ["Ga", 0.0, 0.5, 0.2823], ["In", 0.25, 0.75, 0.2823], ["Ga", 0.5, 0.0, 0.2823], ["In", 0.75, 0.25, 0.2823], ["Ga", 0.5, 0.5, 0.2823], ["In", 0.75, 0.75, 0.2823], ["As", 0.1151, 0.375, 0.2352], ["As", 0.385, 0.125, 0.2352], ["As", 0.1151, 0.875, 0.2352], ["As", 0.385, 0.625, 0.2352], ["As", 0.6151, 0.375, 0.2352], ["As", 0.885, 0.125, 0.2352], ["As", 0.6151, 0.875, 0.2352], ["As", 0.885, 0.625, 0.2352], ["Ga", 0.0, 0.25, 0.1882], ["In", 0.25, 0.0, 0.1882], ["Ga", 0.0, 0.75, 0.1882], ["In", 0.25, 0.5, 0.1882], ["Ga", 0.5, 0.25, 0.1882], ["In", 0.75, 0.0, 0.1882], ["Ga", 0.5, 0.75, 0.1882], ["In", 0.75, 0.5, 0.1882], ["As", 0.1151, 0.125, 0.1411], ["As", 0.385, 0.375, 0.1411], ["As", 0.1151, 0.625, 0.1411], ["As", 0.385, 0.875, 0.1411], ["As", 0.6151, 0.125, 0.1411], ["As", 0.885, 0.375, 0.1411], ["As", 0.6151, 0.625, 0.1411], ["As", 0.885, 0.875, 0.1411], ["Ga", 0.0005, 0.9975, 0.0958], ["In", 0.2565, 0.2435, 0.093], ["Ga", 0.9984, 0.5008, 0.0966], ["In", 0.2552, 0.7478, 0.0915], ["Ga", 0.5061, 0.9968, 0.0935], ["In", 0.7437, 0.2549, 0.0933], ["Ga", 0.4971, 0.5073, 0.0919], ["In", 0.7526, 0.751, 0.0904], ["As", 0.1192, 0.3828, 0.0523], ["As", 0.4011, 0.1217, 0.0455], ["As", 0.1198, 0.8861, 0.0459], ["As", 0.3975, 0.6378, 0.0409], ["As", 0.625, 0.3945, 0.0447], ["As", 0.8839, 0.1222, 0.0513], ["As", 0.628, 0.8896, 0.0411], ["As", 0.8953, 0.6211, 0.045], ["Ga", 0.9846, 0.2703, 0.0119], ["In", 0.2645, 0.002, 0.9978], ["Ga", 0.0349, 0.7321, 0.0036], ["In", 0.2477, 0.5095, 0.0018], ["Ga", 0.4932, 0.2825, 0.0036], ["In", 0.7683, 0.0176, 0.9915], ["Ga", 0.544, 0.7631, 0.9868], ["In", 0.7659, 0.5078, 0.9906], ["Al", 0.6339, 0.0297, 0.8332], ["O", 0.3145, 0.5511, 0.8739], ["Al", 0.2774, 0.9776, 0.5967], ["Be", 0.7472, 0.2136, 0.773], ["O", 0.9579, 0.217, 0.8283], ["O", 0.1213, 0.2813, 0.6712], ["O", 0.1049, 0.3108, 0.8838], ["Be", 0.8272, 0.2359, 0.5664], ["Al", 0.3954, 0.8409, 0.9111], ["Be", 0.034, 0.0018, 0.6179], ["Be", 0.2243, 0.7359, 0.566], ["Be", 0.4108, 0.8307, 0.5244], ["Be", 0.1127, 0.5187, 0.5647], ["O", 0.9426, 0.3971, 0.4883], ["O", 0.2016, 0.6018, 0.5812], ["O", 0.5885, 0.6648, 0.6651], ["O", 0.4396, 0.838, 0.661], ["Be", 0.973, 0.2539, 0.7821], ["O", 0.37, 0.6987, 0.9323], ["O", 0.9876, 0.5613, 0.5595], ["O", 0.9203, 0.4608, 0.7214], ["Be", 0.6385, 0.8742, 0.5537], ["Be", 0.5846, 0.2896, 0.6178], ["O", 0.0857, 0.2902, 0.7617], ["Be", 0.1653, 0.2773, 0.7194], ["O", 0.7764, 0.7173, 0.8154], ["O", 0.6851, 0.9477, 0.8768], ["O", 0.5333, 0.2504, 0.9462], ["O", 0.014, 0.0766, 0.6564], ["O", 0.4959, 0.3483, 0.7229], ["O", 0.9772, 0.7337, 0.9478], ["O", 0.9045, 0.3433, 0.5657], ["O", 0.6719, 0.7466, 0.5487], ["O", 0.6727, 0.848, 0.6791], ["O", 0.882, 0.822, 0.878], ["Be", 0.4433, 0.8811, 0.828], ["O", 0.0891, 0.5468, 0.8995], ["Be", 0.228, 0.0258, 0.8778], ["O", 0.9929, 0.7796, 0.6668], ["Be", 0.226, 0.2659, 0.864], ["O", 0.6007, 0.6166, 0.4921], ["Be", 0.6778, 0.6433, 0.7858], ["O", 0.2064, 0.1552, 0.9677], ["O", 0.8785, 0.3297, 0.895], ["Be", 0.5715, 0.6727, 0.8627], ["Al", 0.3203, 0.7501, 0.647], ["Be", 0.3435, 0.4366, 0.8526], ["Al", 0.1004, 0.6737, 0.7855], ["O", 0.1955, 0.1245, 0.7116], ["Be", 0.6796, 0.155, 0.6934], ["O", 0.3015, 0.9077, 0.8689], ["Be", 0.9314, 0.8043, 0.6258], ["Al", 0.7772, 0.8372, 0.7777], ["Be", 0.8564, 0.0032, 0.5658], ["Be", 0.3716, 0.3278, 0.7094], ["Be", 0.0775, 0.6622, 0.9264], ["Be", 0.287, 0.5346, 0.6084], ["O", 0.8102, 0.6523, 0.6939], ["Be", 0.2475, 0.7474, 0.9457], ["O", 0.1624, 0.6648, 0.9732], ["O", 0.8451, 0.7139, 0.6126], ["Be", 0.2198, 0.288, 0.6374], ["O", 0.6604, 0.3229, 0.794], ["O", 0.1299, 0.0075, 0.5817], ["Be", 0.0367, 0.9077, 0.5568], ["Be", 0.8956, 0.33, 0.7153], ["Be", 0.1811, 0.0338, 0.746], ["O", 0.6631, 0.9317, 0.7885], ["O", 0.0843, 0.95, 0.755], ["O", 0.0982, 0.7906, 0.5461], ["Al", 0.4697, 0.2792, 0.8945], ["Al", 0.5157, 0.564, 0.6337], ["Be", 0.1446, 0.1329, 0.5605], ["O", 0.4812, 0.0114, 0.8334], ["O", 0.9027, 0.8969, 0.7991], ["O", 0.321, 0.7369, 0.5291], ["Be", 0.1051, 0.1536, 0.6757], ["O", 0.1264, 0.3989, 0.5454], ["O", 0.5684, 0.5558, 0.5793], ["Be", 0.8977, 0.8169, 0.9281], ["O", 0.4065, 0.0252, 0.7137], ["O", 0.3902, 0.8945, 0.4819], ["Be", 0.8808, 0.6242, 0.8252], ["O", 0.1751, 0.7322, 0.8958], ["Be", 0.1983, 0.6032, 0.8835], ["Be", 0.0971, 0.7362, 0.6917], ["O", 0.1966, 0.7759, 0.8037], ["O", 0.6768, 0.727, 0.8913], ["O", 0.5067, 0.4176, 0.6459], ["Be", 0.8014, 0.4456, 0.8861], ["O", 0.853, 0.4955, 0.6282], ["O", 0.507, 0.8858, 0.5528], ["Be", 0.5759, 0.8475, 0.7678], ["Al", 0.7724, 0.3762, 0.6471], ["O", 0.5356, 0.5761, 0.8985], ["Be", 0.6869, 0.716, 0.6987], ["Be", 0.679, 0.0847, 0.5289], ["O", 0.8316, 0.9202, 0.9434], ["Be", 0.6597, 0.616, 0.9248], ["O", 0.0235, 0.6786, 0.733], ["O", 0.741, 0.144, 0.8221], ["O", 0.2551, 0.3667, 0.8279], ["O", 0.2194, 0.7383, 0.6856], ["Be", 0.6649, 0.2692, 0.8436], ["O", 0.6043, 0.5799, 0.8245], ["Be", 0.6727, 0.472, 0.5758], ["Be", 0.1921, 0.8211, 0.8576], ["Be", 0.6317, 0.1872, 0.9237], ["Be", 0.4747, 0.0108, 0.5442], ["O", 0.8434, 0.5081, 0.8404], ["O", 0.1237, 0.1382, 0.5093], ["O", 0.2582, 0.1323, 0.8506], ["O", 0.87, 0.2764, 0.6688], ["O", 0.7404, 0.5407, 0.765], ["Be", 0.3973, 0.9564, 0.6731], ["Al", 0.2645, 0.2888, 0.9549], ["Be", 0.0979, 0.1313, 0.9407], ["O", 0.1171, 0.0448, 0.9049], ["O", 0.5541, 0.0724, 0.5108], ["O", 0.1938, 0.2183, 0.5922], ["O", 0.1143, 0.5251, 0.7731], ["O", 0.4726, 0.2517, 0.5956], ["Be", 0.3212, 0.118, 0.6853], ["O", 0.8772, 0.7292, 0.5172], ["O", 0.7709, 0.5335, 0.5535], ["O", 0.9903, 0.6936, 0.822], ["Be", 0.9843, 0.2906, 0.8679], ["Be", 0.4056, 0.3316, 0.6289], ["O", 0.8586, 0.1255, 0.5933], ["O", 0.3607, 0.3548, 0.9896], ["Be", 0.8146, 0.9556, 0.8936], ["Be", 0.9121, 0.7429, 0.7053], ["O", 0.6801, 0.3957, 0.8648], ["O", 0.3646, 0.0619, 0.5613], ["Be", 0.6078, 0.8471, 0.8968], ["O", 0.5872, 0.1919, 0.875], ["Al", 0.7163, 0.4631, 0.8123], ["Be", 0.3826, 0.9516, 0.7531], ["O", 0.4665, 0.3943, 0.8592], ["O", 0.0963, 0.6232, 0.4827], ["O", 0.0841, 0.9089, 0.8437], ["Al", 0.8602, 0.2535, 0.9421], ["Be", 0.1557, 0.9036, 0.796], ["O", 0.7709, 0.0591, 0.6789], ["O", 0.3437, 0.2527, 0.6673], ["O", 0.2759, 0.9992, 0.7801], ["Be", 0.838, 0.6147, 0.6462], ["O", 0.4501, 0.8588, 0.7766], ["Al", 0.5468, 0.2594, 0.7624], ["Be", 0.3876, 0.1998, 0.5641], ["O", 0.6554, 0.7456, 0.7513], ["Be", 0.2315, 0.3331, 0.5666], ["Be", 0.5666, 0.4788, 0.8646], ["O", 0.4941, 0.7945, 0.8621], ["Al", 0.1872, 0.3923, 0.7798], ["O", 0.9534, 0.9795, 0.5264], ["Be", 0.0137, 0.5367, 0.7382], ["Al", 0.8749, 0.1358, 0.6496], ["Be", 0.999, 0.3756, 0.5341], ["O", 0.9462, 0.9149, 0.5992], ["O", 0.6905, 0.3553, 0.5975], ["O", 0.6369, 0.2482, 0.6621], ["Be", 0.9588, 0.9198, 0.7566], ["O", 0.3234, 0.2771, 0.9034], ["O", 0.9012, 0.0431, 0.8739], ["Be", 0.9671, 0.8283, 0.8361], ["O", 0.8562, 0.8675, 0.7252], ["O", 0.3749, 0.6146, 0.6307], ["O", 0.7603, 0.5245, 0.9248], ["O", 0.2895, 0.8785, 0.9526], ["Be", 0.8657, 0.1308, 0.8409], ["O", 0.9891, 0.1871, 0.9578], ["O", 0.7036, 0.4409, 0.6907], ["Be", 0.7741, 0.7617, 0.8628], ["O", 0.3267, 0.2856, 0.5326], ["O", 0.3116, 0.0262, 0.6467], ["O", 0.2879, 0.4001, 0.6105], ["O", 0.6396, 0.6495, 0.9728], ["Be", 0.7629, 0.9322, 0.6925], ["O", 0.7256, 0.9745, 0.5513], ["O", 0.2711, 0.8272, 0.601], ["Al", 0.8015, 0.6778, 0.5619], ["Be", 0.5976, 0.6362, 0.5419], ["Be", 0.1106, 0.4223, 0.9117], ["Be", 0.7889, 0.5178, 0.7196], ["Be", 0.8826, 0.4764, 0.5783], ["Be", 0.407, 0.6024, 0.9036], ["Be", 0.0271, 0.004, 0.8738], ["O", 0.1705, 0.4039, 0.9543], ["Al", 0.3645, 0.0964, 0.8142], ["O", 0.6527, 0.1669, 0.741], ["Be", 0.585, 0.3716, 0.6865], ["O", 0.7523, 0.1963, 0.5264], ["O", 0.4358, 0.2021, 0.7892], ["O", 0.5293, 0.864, 0.9384], ["O", 0.7444, 0.1562, 0.9441], ["O", 0.8658, 0.2519, 0.754], ["Al", 0.0164, 0.6793, 0.5254], ["O", 0.8625, 0.3482, 0.9859], ["O", 0.2655, 0.3601, 0.7336], ["Be", 0.5605, 0.7945, 0.6642]]}, "structure_after_r2scan": {"lattice_angstrom": [[11.782, 0.0, 0.0], [0.0, 11.782, 0.0], [0.0, 0.0, 31.302]], "sites_fractional": [["Ga", 0.0074, 0.036, 0.4816], ["In", 0.2343, 0.2356, 0.4797], ["Ga", 0.0096, 0.4994, 0.4562], ["In", 0.2309, 0.7472, 0.4723], ["Ga", 0.4827, 0.9916, 0.4633], ["In", 0.7898, 0.2885, 0.4759], ["Ga", 0.5178, 0.5291, 0.4542], ["In", 0.7345, 0.7203, 0.4714], ["As", 0.1321, 0.3651, 0.4214], ["As", 0.3752, 0.1325, 0.4242], ["As", 0.1009, 0.8839, 0.4296], ["As", 0.374, 0.6378, 0.4202], ["As", 0.6171, 0.3658, 0.4275], ["As", 0.891, 0.1377, 0.4268], ["As", 0.6228, 0.873, 0.4253], ["As", 0.8762, 0.6222, 0.4179], ["Ga", 0.0048, 0.2508, 0.376], ["In", 0.2442, 0.9962, 0.379], ["Ga", 0.9982, 0.755, 0.3773], ["In", 0.253, 0.4996, 0.3745], ["Ga", 0.4952, 0.2465, 0.3763], ["In", 0.757, 0.0046, 0.3788], ["Ga", 0.5041, 0.7553, 0.3756], ["In", 0.743, 0.4926, 0.3746], ["As", 0.1151, 0.125, 0.3293], ["As", 0.385, 0.375, 0.3293], ["As", 0.1151, 0.625, 0.3293], ["As", 0.385, 0.875, 0.3293], ["As", 0.6151, 0.125, 0.3293], ["As", 0.885, 0.375, 0.3293], ["As", 0.6151, 0.625, 0.3293], ["As", 0.885, 0.875, 0.3293], ["Ga", 0.0, 0.0, 0.2823], ["In", 0.25, 0.25, 0.2823], ["Ga", 0.0, 0.5, 0.2823], ["In", 0.25, 0.75, 0.2823], ["Ga", 0.5, 0.0, 0.2823], ["In", 0.75, 0.25, 0.2823], ["Ga", 0.5, 0.5, 0.2823], ["In", 0.75, 0.75, 0.2823], ["As", 0.1151, 0.375, 0.2352], ["As", 0.385, 0.125, 0.2352], ["As", 0.1151, 0.875, 0.2352], ["As", 0.385, 0.625, 0.2352], ["As", 0.6151, 0.375, 0.2352], ["As", 0.885, 0.125, 0.2352], ["As", 0.6151, 0.875, 0.2352], ["As", 0.885, 0.625, 0.2352], ["Ga", 0.0, 0.25, 0.1882], ["In", 0.25, 0.0, 0.1882], ["Ga", 0.0, 0.75, 0.1882], ["In", 0.25, 0.5, 0.1882], ["Ga", 0.5, 0.25, 0.1882], ["In", 0.75, 0.0, 0.1882], ["Ga", 0.5, 0.75, 0.1882], ["In", 0.75, 0.5, 0.1882], ["As", 0.1151, 0.125, 0.1411], ["As", 0.385, 0.375, 0.1411], ["As", 0.1151, 0.625, 0.1411], ["As", 0.385, 0.875, 0.1411], ["As", 0.6151, 0.125, 0.1411], ["As", 0.885, 0.375, 0.1411], ["As", 0.6151, 0.625, 0.1411], ["As", 0.885, 0.875, 0.1411], ["Ga", 0.9991, 0.998, 0.0962], ["In", 0.2558, 0.2433, 0.0931], ["Ga", 0.9969, 0.501, 0.0971], ["In", 0.2527, 0.7494, 0.0914], ["Ga", 0.5051, 0.9965, 0.0938], ["In", 0.7425, 0.2553, 0.0938], ["Ga", 0.4954, 0.5077, 0.092], ["In", 0.7503, 0.752, 0.0914], ["As", 0.114, 0.3798, 0.0535], ["As", 0.3941, 0.1157, 0.0457], ["As", 0.1098, 0.8806, 0.0462], ["As", 0.3926, 0.6358, 0.0408], ["As", 0.6175, 0.3894, 0.0457], ["As", 0.8801, 0.1197, 0.0525], ["As", 0.6235, 0.8869, 0.0423], ["As", 0.8862, 0.6159, 0.0468], ["Ga", 0.9794, 0.2677, 0.0128], ["In", 0.2531, 0.9956, 0.9985], ["Ga", 0.0233, 0.7247, 0.0049], ["In", 0.2393, 0.5059, 0.0027], ["Ga", 0.4823, 0.278, 0.0051], ["In", 0.7624, 0.014, 0.9935], ["Ga", 0.5346, 0.7564, 0.99], ["In", 0.7566, 0.5028, 0.9922], ["Al", 0.6169, 0.0186, 0.8356], ["O", 0.2967, 0.5416, 0.8747], ["Al", 0.2615, 0.9682, 0.5987], ["Be", 0.7306, 0.2015, 0.7749], ["O", 0.9417, 0.2064, 0.8306], ["O", 0.1028, 0.2719, 0.6736], ["O", 0.0897, 0.2985, 0.8869], ["Be", 0.82, 0.2221, 0.5662], ["Al", 0.3801, 0.8293, 0.9135], ["Be", 0.0173, 0.9931, 0.6196], ["Be", 0.2082, 0.7283, 0.5679], ["Be", 0.397, 0.8243, 0.5261], ["Be", 0.098, 0.5104, 0.5659], ["O", 0.931, 0.3929, 0.4894], ["O", 0.1855, 0.5938, 0.5833], ["O", 0.5706, 0.6545, 0.6672], ["O", 0.4209, 0.8275, 0.6644], ["Be", 0.9564, 0.2418, 0.784], ["O", 0.351, 0.6867, 0.9333], ["O", 0.9723, 0.5509, 0.5611], ["O", 0.9016, 0.4497, 0.7241], ["Be", 0.6228, 0.8657, 0.5567], ["Be", 0.5678, 0.2772, 0.6197], ["O", 0.069, 0.2795, 0.7642], ["Be", 0.1486, 0.2678, 0.7214], ["O", 0.7588, 0.7077, 0.8176], ["O", 0.6685, 0.9384, 0.8799], ["O", 0.5211, 0.2475, 0.9481], ["O", 0.9965, 0.0663, 0.6588], ["O", 0.4789, 0.3381, 0.7257], ["O", 0.9598, 0.721, 0.9501], ["O", 0.8905, 0.3337, 0.5664], ["O", 0.6545, 0.738, 0.5543], ["O", 0.6532, 0.8382, 0.682], ["O", 0.8652, 0.8119, 0.8803], ["Be", 0.4237, 0.8725, 0.8314], ["O", 0.0721, 0.5359, 0.9015], ["Be", 0.2115, 0.0136, 0.8798], ["O", 0.9746, 0.7712, 0.6695], ["Be", 0.2103, 0.2543, 0.8663], ["O", 0.5906, 0.612, 0.4943], ["Be", 0.6592, 0.633, 0.7877], ["O", 0.192, 0.1496, 0.9702], ["O", 0.864, 0.3222, 0.8969], ["Be", 0.5558, 0.6633, 0.865], ["Al", 0.3017, 0.7406, 0.6496], ["Be", 0.3268, 0.4272, 0.8536], ["Al", 0.0821, 0.6636, 0.7871], ["O", 0.1773, 0.1146, 0.7139], ["Be", 0.6616, 0.1444, 0.6951], ["O", 0.2859, 0.8955, 0.8708], ["Be", 0.9165, 0.7947, 0.6275], ["Al", 0.7583, 0.8274, 0.7798], ["Be", 0.8417, 0.9933, 0.5669], ["Be", 0.3547, 0.3185, 0.7117], ["Be", 0.0593, 0.652, 0.9273], ["Be", 0.2696, 0.5256, 0.6106], ["O", 0.7922, 0.642, 0.6958], ["Be", 0.2302, 0.7376, 0.9467], ["O", 0.1481, 0.6565, 0.9754], ["O", 0.8317, 0.7027, 0.6147], ["Be", 0.1992, 0.28, 0.639], ["O", 0.6443, 0.3116, 0.7964], ["O", 0.114, 0.9994, 0.584], ["Be", 0.0215, 0.8992, 0.5584], ["Be", 0.877, 0.3193, 0.7174], ["Be", 0.1626, 0.0234, 0.748], ["O", 0.6434, 0.9192, 0.7918], ["O", 0.0659, 0.9387, 0.7572], ["O", 0.0819, 0.7822, 0.5488], ["Al", 0.4558, 0.2713, 0.8962], ["Al", 0.4968, 0.5544, 0.6356], ["Be", 0.1294, 0.1242, 0.5624], ["O", 0.4636, 0.0025, 0.837], ["O", 0.8836, 0.8883, 0.8014], ["O", 0.3057, 0.7319, 0.5312], ["Be", 0.0868, 0.1441, 0.678], ["O", 0.1125, 0.391, 0.5467], ["O", 0.5492, 0.5463, 0.5811], ["Be", 0.8816, 0.8059, 0.9301], ["O", 0.387, 0.0139, 0.7166], ["O", 0.3792, 0.8901, 0.4842], ["Be", 0.863, 0.6149, 0.8266], ["O", 0.1559, 0.7221, 0.8976], ["Be", 0.1799, 0.5932, 0.8843], ["Be", 0.0785, 0.7275, 0.694], ["O", 0.1785, 0.7652, 0.8063], ["O", 0.6611, 0.7174, 0.8937], ["O", 0.4858, 0.4095, 0.6494], ["Be", 0.7859, 0.437, 0.8875], ["O", 0.8386, 0.4845, 0.6305], ["O", 0.4913, 0.8785, 0.5555], ["Be", 0.556, 0.8358, 0.7706], ["Al", 0.7554, 0.3671, 0.6487], ["O", 0.5194, 0.567, 0.9009], ["Be", 0.6681, 0.7053, 0.7004], ["Be", 0.6658, 0.0754, 0.5303], ["O", 0.8179, 0.9103, 0.946], ["Be", 0.645, 0.6072, 0.927], ["O", 0.0045, 0.6679, 0.7352], ["O", 0.7251, 0.1319, 0.8242], ["O", 0.2377, 0.3554, 0.8303], ["O", 0.201, 0.7304, 0.6885], ["Be", 0.6482, 0.2603, 0.8456], ["O", 0.5875, 0.5705, 0.827], ["Be", 0.654, 0.4634, 0.5775], ["Be", 0.1747, 0.8099, 0.859], ["Be", 0.619, 0.182, 0.9261], ["Be", 0.4587, 0.0026, 0.5453], ["O", 0.8267, 0.4986, 0.8421], ["O", 0.1114, 0.1302, 0.5116], ["O", 0.2406, 0.121, 0.8531], ["O", 0.8509, 0.2657, 0.671], ["O", 0.7224, 0.531, 0.7671], ["Be", 0.3802, 0.9469, 0.6755], ["Al", 0.2525, 0.2818, 0.957], ["Be", 0.0845, 0.1241, 0.9423], ["O", 0.1022, 0.0324, 0.9081], ["O", 0.5401, 0.0657, 0.5135], ["O", 0.1746, 0.2103, 0.5946], ["O", 0.0959, 0.5149, 0.7758], ["O", 0.4545, 0.2408, 0.5988], ["Be", 0.3029, 0.1086, 0.687], ["O", 0.8615, 0.7205, 0.5196], ["O", 0.7542, 0.5249, 0.5563], ["O", 0.9726, 0.6848, 0.8239], ["Be", 0.9691, 0.2809, 0.8699], ["Be", 0.3875, 0.3222, 0.6316], ["O", 0.8458, 0.1151, 0.5949], ["O", 0.3478, 0.3478, 0.9925], ["Be", 0.7985, 0.9452, 0.896], ["Be", 0.8932, 0.7326, 0.7072], ["O", 0.6634, 0.3865, 0.8669], ["O", 0.3484, 0.0526, 0.5634], ["Be", 0.5911, 0.8372, 0.8991], ["O", 0.5732, 0.1837, 0.8777], ["Al", 0.6999, 0.4522, 0.8139], ["Be", 0.3633, 0.94, 0.7557], ["O", 0.4499, 0.3865, 0.8611], ["O", 0.0853, 0.6161, 0.4855], ["O", 0.0668, 0.8998, 0.846], ["Al", 0.8482, 0.2487, 0.9445], ["Be", 0.1384, 0.8932, 0.7978], ["O", 0.7533, 0.0488, 0.6806], ["O", 0.326, 0.2427, 0.6703], ["O", 0.2567, 0.989, 0.7828], ["Be", 0.8228, 0.6038, 0.6481], ["O", 0.4303, 0.8485, 0.7801], ["Al", 0.53, 0.248, 0.7644], ["Be", 0.3725, 0.1896, 0.5662], ["O", 0.6359, 0.7348, 0.7538], ["Be", 0.2149, 0.3236, 0.5685], ["Be", 0.5504, 0.4708, 0.8663], ["O", 0.4789, 0.7854, 0.865], ["Al", 0.1696, 0.3822, 0.7821], ["O", 0.9395, 0.9717, 0.528], ["Be", 0.9954, 0.5255, 0.7404], ["Al", 0.8577, 0.1256, 0.6512], ["Be", 0.9849, 0.3706, 0.5351], ["O", 0.9308, 0.9052, 0.6011], ["O", 0.6707, 0.3489, 0.6002], ["O", 0.617, 0.2367, 0.6642], ["Be", 0.9397, 0.9101, 0.7586], ["O", 0.3101, 0.2655, 0.9057], ["O", 0.885, 0.0337, 0.8768], ["Be", 0.9496, 0.8195, 0.8378], ["O", 0.837, 0.857, 0.7276], ["O", 0.356, 0.605, 0.6339], ["O", 0.7452, 0.5156, 0.9265], ["O", 0.2746, 0.8675, 0.9547], ["Be", 0.8493, 0.1193, 0.843], ["O", 0.976, 0.1801, 0.9598], ["O", 0.6863, 0.4289, 0.693], ["Be", 0.7574, 0.7519, 0.8647], ["O", 0.3117, 0.2764, 0.5355], ["O", 0.2953, 0.0169, 0.6489], ["O", 0.2696, 0.3908, 0.6131], ["O", 0.6297, 0.6422, 0.9753], ["Be", 0.7445, 0.9221, 0.6943], ["O", 0.7109, 0.9655, 0.5536], ["O", 0.254, 0.8182, 0.6037], ["Al", 0.7852, 0.6696, 0.564], ["Be", 0.5817, 0.6293, 0.5443], ["Be", 0.0963, 0.4121, 0.9137], ["Be", 0.7704, 0.5068, 0.7216], ["Be", 0.8667, 0.4669, 0.5801], ["Be", 0.39, 0.5921, 0.9043], ["Be", 0.0109, 0.9945, 0.8765], ["O", 0.1597, 0.3974, 0.9558], ["Al", 0.3476, 0.0868, 0.8167], ["O", 0.6359, 0.1557, 0.7431], ["Be", 0.5663, 0.3611, 0.6885], ["O", 0.7432, 0.1844, 0.5271], ["O", 0.42, 0.192, 0.7922], ["O", 0.5138, 0.8532, 0.9414], ["O", 0.7311, 0.1529, 0.9479], ["O", 0.8489, 0.2403, 0.7562], ["Al", 0.0014, 0.6708, 0.5273], ["O", 0.8556, 0.345, 0.9881], ["O", 0.2484, 0.3509, 0.7361], ["Be", 0.5421, 0.7842, 0.666]]}, "definitions": "The barrier for holes is the channel's valence edge less the insulator's, and that for electrons is the insulator's conduction edge less the channel's. By our own rule, the glass's valence edge passes over one filled level for every 20 anions, which in oxides usually puts it 0.2 to 0.7 eV under the highest, and with nitrogen can put it further. Its conduction edge passes over up to as many empty levels that are spread over fewer than ten atoms.", "run_times": ["r²SCAN and HSE06 on the channel's crystal in our DFT code (8 atoms): 279 s on 16 vCPUs (AMD EPYC).", "melt, quench and vibrations of the glass with PET-MAD, 6 runs (147 atoms): 2,526 to 6,368 s each on 4 vCPUs (AMD EPYC).", "r²SCAN relaxation of the glass in our DFT code, 6 runs (147 atoms): 114 to 233 s each on 16 vCPUs (AMD EPYC).", "levels of the glass in our DFT code, once with HSE06 and twice with dielectric-dependent PBE0, 6 runs (147 atoms): 139 to 283 s each on 16 vCPUs (AMD EPYC, Intel Xeon).", "melt and quench of the insulator on the channel with PET-MAD, 10 runs (289 atoms): 816 to 2,009 s each on 16 vCPUs (AMD EPYC, Intel Xeon).", "r²SCAN relaxation of the stack in our DFT code, 10 runs (289 atoms): 295 to 456 s each on 16 vCPUs (Intel Xeon)."]}